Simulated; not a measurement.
{"formula": "V(BF4)F", "space_group": "C2/c", "property": "electric field gradients and quadrupole couplings", "method": {"name": "r²SCAN+U (U = 1 eV on V)", "program": "dft", "known_error": "In our tests on 74 crystals, none a known magnet or with a U, 83 quadrupole couplings lay typically 10% from the measured ones, but small ones can be far off, and in four salts with nearly degenerate d orbitals Fe's Mössbauer splittings were mostly 1.6 to 3 times too large."}, "notes": ["The gradients are for atoms at rest. Vzz is the tensor's principal value of largest size. A coupling is the size of eQVzz/h, for the isotope's tabulated quadrupole moment Q (Stone, IAEA, INDC(NDS)-0833, 2021). A site's number counts its element's sites in the structure's order.", "The gradients are those of the magnetic state, whose order, uneven filling of the orbitals or slight distortion can give a site a gradient or an asymmetry that the structure's symmetry forbids. Where it makes a site's atoms differ, the largest is given. An NQR line leaves out the hyperfine field of that order, which would split it.", "The remaining notes are on the crystal's structure and ground state.", "In our tests on five chlorides and bromides, the gap in r²SCAN with a U was up to 1.5 eV too narrow. We have tested no fluoride, whose gap may be several eV too narrow.", "r²SCAN+U can choose the wrong magnetic order, or give one to a crystal that really has none."], "caution": "The crystal's structure or ground state is in some doubt; see the notes after the results.", "structure": {"cell": {"a": 7.015, "b": 7.951, "c": 7.423, "beta": 117.48}, "sites": [["V", "4a", 0, 0, 0], ["B", "4e", 0, 0.3422, 0.25], ["F", "4e", 0, 0.9057, 0.25], ["F", "8f", 0.0793, 0.2409, 0.1451], ["F", "8f", 0.1653, 0.4437, 0.3891]], "relaxed_in": "r²SCAN+U (U = 1 eV on V)", "starting_structure": "a calculated one from the Alexandria database"}, "values": {"sites": {"V": {"Vzz_1e21_V_per_m2": -7.93, "asymmetry": 0.05, "isotope": "51V", "quadrupole_coupling_size_MHz": 9.97, "highest_NQR_line_MHz": 2.14}, "B": {"Vzz_1e21_V_per_m2": 0.049, "asymmetry": 0.31, "Vzz_axis": "at 35° to its shortest bond (to F)", "isotope": "11B", "quadrupole_coupling_size_MHz": 0.048, "highest_NQR_line_MHz": 0.025}, "F1": {"Vzz_1e21_V_per_m2": 7.45, "asymmetry": 0.31}, "F2": {"Vzz_1e21_V_per_m2": 15.8, "asymmetry": 0.15}, "F3": {"Vzz_1e21_V_per_m2": 16.1, "asymmetry": 0.11}}}, "ground_state": {"method": "r²SCAN+U", "program": "dft", "energy_above_hull_meV_per_atom": 26, "magnetic_order": "antiferromagnetic"}, "notes_on_the_results": {"notes": ["By Löwdin's projections, B's p orbital along the axis of Vzz holds 0.50 electrons, and the two across it 0.51 each on average. These counts move charge from anions to cations, so they compare only between sites with like neighbours, and to about 0.03 electron. In our tests an imbalance of under 0.2 electron followed the gradient poorly.", "The remaining notes are on the crystal's structure and ground state.", "In rougher runs, whose k-points may differ, another magnetic order has nearly the lowest one's energy, and a gap in r²SCAN+U that is about 0.4 eV narrower."]}, "run_times": {"this_property": ["r²SCAN+U single point with electric field gradients (14 atoms, 243 k-points, spin-polarised): 31 s on 16 vCPUs (AMD EPYC).", "r²SCAN+U single point (14 atoms, 243 k-points, spin-polarised): 37 s on 16 vCPUs (AMD EPYC).", "Together these used 18 vCPU-minutes."]}}